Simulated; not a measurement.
{"formula": "MnFe", "space_group": "C2/m", "property": "relaxed structure and formation energy", "method": {"name": "r²SCAN", "program": "dft", "known_error": "On magnetic metals in our tests, it missed measured formation enthalpies by 0.08 eV per atom and volumes by 2% on average. Its competing phases and elements may have used any of our builds. Put on one zero, their energies agreed within 0.13 meV per atom in nine of ten, but about one magnetic run in fifty ended in another state."}, "notes": ["A learned potential took the relaxation's first steps, and DFT finished it. No distortion of lower symmetry was looked for, except any that an order of spins or orbitals brings, so the crystal may be unstable against one.", "The hull is built from a list of measured and predicted phases of these elements, in the same method. Most of those were relaxed by a learned potential and then loosely by DFT, which in a few left the potential's cell as it was.", "In our tests the cohesive energies of 22 transition metals missed by 0.4 eV per atom on average, and a compound carries its elements' errors in proportion.", "The states at the Fermi level are averaged over about 0.1 eV.", "The formation energy is relative to antiferromagnetic δ-Mn (lower in r²SCAN than its usual form) and ferromagnetic bcc Fe.", "r²SCAN puts the magnetic metals Cr, Fe and Co too low in energy beside many of their compounds, so one that has been made can seem unstable, most of all where that element is among its competing phases. In our tests, the formation energies of CoSb, Co₂P, Zr₂Co, HfCo₂, FeGe, FeSi and Cr₃Si lay about 0.1 to 0.2 eV per atom above measured ones, but those of Pt's alloys with Cr or Fe (CrPt₃, FePt, FePt₃ and Fe₃Pt) lay about as far below.", "A non-collinear magnetic order, of which none was calculated, may be lower.", "r²SCAN can give a metal moments that are too large, or that the real one lacks, and can choose the wrong order.", "r²SCAN's large moments on Mn made several metals' volumes over 5% too large in our tests."], "values": {"formation_energy_eV_per_atom": 0.156, "energy_above_hull_meV_per_atom": 156, "cohesive_energy_eV_per_atom": 3.79, "band_gap_eV": 0.0, "states_at_fermi_level_per_eV_per_atom": 0.6, "unenhanced_sommerfeld_coefficient_mJ_per_K2_per_mol_of_atoms": 1.42, "density_g_per_cm3": 7.02, "volume_Å3_per_atom": 13.11, "magnetic_order": "antiferromagnetic", "kind_of_order_is_decided_in_this_method": true, "net_moment_μB_per_formula_unit": 0.0, "dimensions_of_bonding": 3, "is_polar": false, "nearest_neighbours_Å": {"Fe–Fe": 2.42, "Mn–Mn": 2.48}, "neighbours": {"Mn": "5 Mn (1 at 2.48, 2 at 2.62 and 2 at 2.69 Å) and 7 Fe at 2.59 to 2.76 Å [anticuboctahedron]", "Fe": "5 Fe (1 at 2.42, 2 at 2.62 and 2 at 2.73 Å) and 7 Mn at 2.59 to 2.76 Å [anticuboctahedron]"}, "lowest_mixture_of_other_formulas": [{"formula": "Fe", "share_of_atoms": 0.5}, {"formula": "Mn", "share_of_atoms": 0.5}], "energy_above_that_mixture_meV_per_atom": 156}, "structure": {"cell": {"a": 9.633, "b": 2.615, "c": 4.587, "beta": 114.83}, "sites": [["Mn", "4i", 0.1234, 0, 0.475], ["Fe", "4i", 0.3765, 0, 0.0113]], "relaxed_in": "r²SCAN", "before_relaxation": {"source": "a calculated one from the Alexandria database", "space_group": "C2/m", "cell": {"a": 8.959, "b": 2.465, "c": 4.304, "beta": 118.65}, "sites": [["Mn", "4i", 0.1232, 0, 0.4601], ["Fe", "4i", 0.3744, 0, 0.0392]]}}, "notes_on_the_results": {"notes": ["Another structure of this formula, one from the Materials Project in space group P4/mmm, lies 41 meV per atom below the crystal. That structure has a formation energy of 0.114 eV per atom and 13.0 Å³ per atom, and is listed with 2 atoms in its primitive cell. On its own mesh of k-points, that structure's gap is zero in r²SCAN."]}, "run_times": {"relaxation_and_ground_state": ["The learned potential PET-OMat, first guess at the structure, which DFT may not use (4 atoms): 11 s on 4 vCPUs (AMD EPYC).", "r²SCAN single point, 18 runs (spin-polarised): from 10 s (4 atoms, 243 k-points) to 19 s (4 atoms, 768 k-points, light settings) on 4 vCPUs (AMD EPYC), summing to 4.4 min.", "r²SCAN single point, 17 runs (8 atoms, spin-polarised): from 6 s (384 k-points, light settings) to 13 s (800 k-points) on 16 vCPUs (AMD EPYC), summing to 2.5 min.", "r²SCAN relaxation (4 atoms, 960 k-points, spin-polarised, 12 steps): 4.7 min on 16 vCPUs (AMD EPYC).", "r²SCAN relaxation, 6 runs (spin-polarised): from 10 s (4 atoms, 864 k-points, 3 steps) to 51 s (4 atoms, 4,320 k-points, 6 steps) on 16 vCPUs, summing to 2.5 min.", "r²SCAN single point with band energies (8 atoms, 800 k-points, bands at 571 k-points, spin-polarised): 23 s on 16 vCPUs (AMD EPYC).", "Together these used 3.0 vCPU-hours."]}}